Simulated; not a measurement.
{"formula": "Ba3Pt4Ga2", "space_group": "C2/m", "property": "optical response and colour of a metal", "method": {"name": "r²SCAN", "program": "dft", "known_error": "In our tests on 21 metals, its reflectance near 633 nm missed the measured one by 4 percentage points in the median, but by 19 to 28 in copper, TiN and AuAl₂, and in an earlier test by 38 in VN."}, "notes": ["The spectrum is that of independent particles, without local fields or spin–orbit coupling. The free electrons' damping isn't calculated, but taken as 0.1 eV. The transitions between bands are smeared by 0.1 eV, and their lifetimes, which would smooth peaks and dips, are left out.", "A reflectance is a flat surface's at normal incidence, and the colour is that of its mirror reflection in daylight. They and ε are means over polarisations. The film is free-standing and has that mean ε, and the sunlight is AM1.5G. The sphere is far smaller than the wavelength, and a value for a range is a mean over photon energy.", "The lowest plasmon is taken as the first energy at which ε₁ rises through zero with an ε₂ under 2, or under 5 if that zero is sharp. The strongest peak of energy loss can lie far higher. Over 8 eV ε₁ often grazes zero, so the plasmon can be many eV wide, and another zero could have counted. Its energy hasn't been tested against measurement."], "structure": {"cell": {"a": 12.187, "b": 4.429, "c": 9.189, "beta": 110.47}, "sites": [["Ba", "2a", 0, 0, 0], ["Ba", "4i", 0.3806, 0, 0.3123], ["Pt", "4i", 0.165, 0, 0.4263], ["Pt", "4i", 0.2764, 0, 0.9273], ["Ga", "4i", 0.337, 0, 0.6947]], "relaxed_in": "r²SCAN", "starting_structure": "a calculated one from the Alexandria database"}, "values": {"unscreened_plasma_energy_of_free_electrons_eV": 2.87, "least_unscreened_plasma_energy_over_polarisations_eV": 1.82, "polarisation_of_plasmon_and_onset": "in the direction in which the crystal conducts best", "lowest_plasmon_eV": 23.2, "interband_onset_eV": null, "reflectance_percent": {"450 nm": 42, "550 nm": 46, "633 nm": 48, "650 nm": 47}, "permittivity_at_633_nm": {"ε1": 2.7, "ε2": 14}, "interband_ε2": {"0.5 eV": 61, "0.75 eV": 35, "1 eV": 22, "1.25 eV": 13, "1.5 eV": 11, "2 eV": 13, "3 eV": 10, "5 eV": 5.3}, "colour_CIELAB": {"L*": 73, "a*": 1, "b*": 4, "C*": 4}, "sunlight_absorbed_by_an_opaque_piece_percent": 51, "daylight_through_a_10_nm_film_percent": 34, "width_of_hyperbolic_range_eV": 0.0, "absorption_of_a_small_sphere_in_water_um2_per_um3": {"400 to 700 nm": 18, "700 to 1350 nm": 6.7}, "mean_interband_ε2_from_800_to_2500_nm": 26}, "ground_state": {"method": "r²SCAN", "program": "dft", "energy_above_hull_meV_per_atom": 44, "magnetic_order": "none"}, "notes_on_the_results": {"notes": ["The free electrons' plasma energy is 2.87 eV (3.8 along b, 2.6 at 5° from c and 1.8 nearly perpendicular to the bc plane). The plasmon is given for light polarised in the direction in which the crystal conducts best. That polarisation's ε₁ first rises through zero at 1.46 eV, but with an ε₂ of 15 that is too damped to count as a plasmon. The lowest zero that is sharp, or has little loss, is the plasmon at 23.20 eV.", "For light polarised in the direction in which the crystal conducts best, the ε₂ of the transitions between bands is already over 1 at 0.3 eV, the lowest energy that is looked at, so no onset is given. A clear window, in which it stays under 1 just above the plasmon, is looked for only where the plasmon lies under 5 eV.", "At 633 nm, by axis, ε is −3.5 + 17i along b, −1.1 + 14i at 5° from c and 13 + 10i nearly perpendicular to the bc plane. Depending on the polarisation, the reflectance runs from 39 to 55%, a contrast of 17 points by the unrounded values.", "The absorption of a small sphere of it in water has no strong, clear peak between 0.5 and 5 eV, but rises to 86 μm² per μm³ by 5 eV. The sphere's plasmon needs ε₁ near −3.5 and a small ε₂.", "From 1.59 eV to 4.22 eV, ε₁ is negative for one polarisation and positive for another, and that is the widest of several such stretches. But to count as hyperbolic it has to be larger in size than ε₂ in both, and no such range is 0.05 eV wide. Within that stretch it comes nearest at 3.47 eV, where ε is −3.7 + 8.2i along b and 4.6 + 10i at 37° from a."]}, "run_times": {"this_property": ["r²SCAN single point with independent-particle optics (9 atoms, 288 k-points, 144-point k-mesh for the optics, 165 bands, k·p interpolation between the k-points): 53 s on 16 vCPUs (AMD EPYC)."]}}